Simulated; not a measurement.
{"formula": "YAgMgF6", "space_group": "P4_2nm", "property": "point defect", "of": {"defect": "Y on Mg's site"}, "method": {"name": "HSE06 supercell at one k-point, with the atoms held where r²SCAN left them after a search in PBEsol, and corrected for its size", "program": "VASP 6.6.1, with our DFT code for the band gap and the permittivities, and pydefect 0.10.1 for the correction"}, "notes": ["Charges from +1 to −1 were calculated, in a supercell of 72 atoms whose images lie 10.2 Å apart. There, at one mean-value k-point, away from Γ, VASP relaxed eleven defect structures with PBEsol, and then, with r²SCAN, the best at each charge that the defect held. A relaxation stops, often at its first step in the second functional, once it is predicted to gain under 4 meV more in the first or 8 meV in the second, and that gain is counted. One that runs out of steps may have up to 50 meV left. The size correction (after Kumagai and Oba) uses a static permittivity of 6.0 to 7.1 by axis.", "This Y has its usual valence at a charge of +1, so at −1 the last electrons may be trapped on the host's atoms beside it. Only the nearest neighbours are listed, so longer bonds may be left out.", "The remaining notes are on the crystal's structure and ground state.", "r²SCAN puts Cu's and Ag's filled d levels too high, so such a compound's gap is typically 1 to 2 eV too narrow, and can close."], "caution": "Some of these results are doubtful; see the notes after them.", "structure": {"cell": {"a": 5.111, "c": 10.054}, "sites": [["Ag", "2a", 0, 0, 0], ["Y", "2a", 0, 0, 0.3283], ["Mg", "2a", 0, 0, 0.6669], ["F", "4c", 0.1736, 0.1736, 0.5092], ["F", "4c", 0.2011, 0.2011, 0.8031], ["F", "4c", 0.2267, 0.2267, 0.1856]], "relaxed_in": "r²SCAN", "starting_structure": "a calculated one from the Alexandria database"}, "values": {"host_band_gap_eV": 4.93, "stable_charges": [1, -1], "transition_levels": [{"charges": "+1/-1", "above_valence_band_eV": 3.76, "below_conduction_band_eV": 1.17}]}, "ground_state": {"method": "r²SCAN", "program": "our DFT code", "energy_above_hull_meV_per_atom": 92, "magnetic_order": "none"}, "notes_on_the_results": {"notes": ["VASP then ran HSE06 on three of the defect's structures and on the perfect cell, with the atoms held. Those are the states that were stable in r²SCAN or might become so, and the hybrid hasn't tested any other charge. The valence-band top is the perfect cell's highest level, moved by r²SCAN's step from its k-point to the true top, and the gap of 4.9 eV is HSE06's by our DFT code.", "As the Fermi level rises through the gap, the defect's charge goes from +1 to −1. (+1/−1) lies 3.76 eV above the valence-band top and 1.17 eV below the conduction-band bottom. It takes more than one electron at once (negative U), and there the charge 0 lies 0.51 eV higher.", "Counting from the valence-band top, the study from r²SCAN's energies, in the same gap, has (+1/−1) at 3.50 eV.", "At a charge of +1, it has 6 F at 2.15 to 2.18 Å, where Mg had 6 F at 1.98 to 2.02 Å. At a charge of −1, it has 6 F at 2.15 to 2.24 Å, where Mg had 6 F at 1.98 to 2.02 Å, and one Ag atom has moved 2.0 Å off its site.", "At a charge of −1 the extra electrons spread widely from each of the search's usual starting structures that settled in PBEsol, whose conduction band lies too low. So four distorted starting structures were relaxed again at a k-point where that band lies 0.62 eV higher. The lowest structure that kept those electrons localised was relaxed in r²SCAN at the usual k-point, and kept them there too.", "HSE06 often makes so wide a gap too narrow, by a few tenths of an eV or, in the widest, by over 2 eV, so levels may lie further from one edge or both than is given, and one just inside the true gap may be missed."], "on_the_method": {"known_error": "This sort of defect wasn't checked systematically, but donors' levels deeper than 0.1 eV were 0.3 eV from measured ones on average, and anion vacancies' 0.5 eV."}}, "run_times": {"this_property": ["Our DFT code, r²SCAN single point (18 atoms, 75 k-points): 9 s on 4 vCPUs (Intel Xeon).", "Our DFT code, HSE06 single point with band energies (18 atoms, 18 k-points, bands at 1 k-point): 32 s on 16 vCPUs (AMD EPYC).", "Our DFT code, r²SCAN single point with band energies (18 atoms, 64 k-points, bands at 4 k-points): 12 s on 4 vCPUs (Intel Xeon).", "Our DFT code, r²SCAN DFPT Γ-point phonons, permittivity and Born charges with their ground state (18 atoms, 75 k-points, further k-points of its own for the field's response): 54 s on 16 vCPUs (AMD EPYC).", "pydefect, finite-size charge corrections, 13 runs: 2 to 3 s each on 4 vCPUs, summing to 36 s.", "Its runs, timed or not, include those on the perfect crystal, and the semilocal search for the defect's structures."]}}